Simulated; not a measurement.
{"formula": "Co8In", "space_group": "I4/mmm", "property": "relaxed structure and formation energy", "method": {"name": "r²SCAN", "program": "dft", "known_error": "On magnetic metals in our tests, it missed measured formation enthalpies by 0.08 eV per atom and volumes by 2% on average. Its competing phases and elements may have used any of our builds. Put on one zero, their energies agreed within 0.13 meV per atom in nine of ten, but about one magnetic run in fifty ended in another state."}, "notes": ["A learned potential took the relaxation's first steps, and DFT finished it. No distortion of lower symmetry was looked for, except any that an order of spins or orbitals brings, so the crystal may be unstable against one.", "The hull is built from a list of measured and predicted phases of these elements, in the same method. Most of those were relaxed by a learned potential and then loosely by DFT, which in a few left the potential's cell as it was.", "In our tests the cohesive energies of 22 transition metals missed by 0.4 eV per atom on average, and a compound carries its elements' errors in proportion.", "The states at the Fermi level are averaged over about 0.1 eV.", "A label such as Co1 counts that element's sites, in the structure's order.", "Our list of phases has no other structure of this formula, so none was compared.", "r²SCAN puts the magnetic metals Cr, Fe and Co too low in energy beside many of their compounds, so one that has been made can seem unstable, most of all where that element is among its competing phases. In our tests, the formation energies of CoSb, Co₂P, Zr₂Co, HfCo₂, FeGe, FeSi and Cr₃Si lay about 0.1 to 0.2 eV per atom above measured ones, but those of Pt's alloys with Cr or Fe (CrPt₃, FePt, FePt₃ and Fe₃Pt) lay about as far below.", "r²SCAN can give a metal moments that are too large, or that the real one lacks, and can choose the wrong order."], "values": {"formation_energy_eV_per_atom": 0.097, "energy_above_hull_meV_per_atom": 99, "cohesive_energy_eV_per_atom": 4.37, "band_gap_eV": 0.0, "states_at_fermi_level_per_eV_per_atom": 0.59, "unenhanced_sommerfeld_coefficient_mJ_per_K2_per_mol_of_atoms": 1.4, "density_g_per_cm3": 9.16, "volume_Å3_per_atom": 11.81, "magnetic_order": "ferromagnetic", "kind_of_order_is_decided_in_this_method": true, "net_moment_μB_per_formula_unit": 13.98, "dimensions_of_bonding": 3, "is_polar": false, "nearest_neighbours_Å": {"Co–Co": 2.36, "Co–In": 2.65}, "neighbours": {"Co1": "10 Co at 2.36 to 2.76 Å and 2 In at 2.66 Å [cuboctahedron]", "Co2": "11 Co (1 at 2.39, 6 at 2.47 and 4 at 2.60 Å) and 1 In at 2.65 Å [cuboctahedron]", "In": "12 Co (4 at 2.65 and 8 at 2.66 Å) [cuboctahedron]"}, "shortest_distances_of_other_pairs_Å": {"In–In": 3.6}, "lowest_mixture_of_other_formulas": [{"formula": "Co", "share_of_atoms": 0.852}, {"formula": "CoIn3", "space_group": "P4_2/mnm", "share_of_atoms": 0.148, "formation_energy_eV_per_atom": -0.011, "structure_is_from": "the Materials Project"}], "energy_above_that_mixture_meV_per_atom": 99}, "structure": {"cell": {"a": 7.682, "c": 3.601}, "sites": [["Co", "8h", 0.3201, 0.3201, 0], ["Co", "8i", 0.3447, 0, 0], ["In", "2a", 0, 0, 0]], "relaxed_in": "r²SCAN", "before_relaxation": {"source": "a calculated one from the Alexandria database", "space_group": "I4/mmm", "cell": {"a": 7.702, "c": 3.625}, "sites": [["Co", "8h", 0.3194, 0.3194, 0], ["Co", "8i", 0.3463, 0, 0], ["In", "2a", 0, 0, 0]]}}, "notes_on_the_results": {"notes": ["The formation energy is relative to ferromagnetic fcc Co (lower in r²SCAN than its usual form) and tetragonal In."]}, "run_times": {"relaxation_and_ground_state": ["The learned potential PET-OMat, first guess at the structure, which DFT may not use (9 atoms): 6 s on 4 vCPUs (AMD EPYC).", "r²SCAN single point, 8 runs: from 6 s (9 atoms, 81 k-points, spin-polarised) to 34 s (18 atoms, 160 k-points, spin-polarised, light settings) on 4 vCPUs, summing to 2.6 min.", "r²SCAN single point, 8 runs (spin-polarised): from 7 s (9 atoms, 1,029 k-points) to 39 s (36 atoms, 200 k-points) on 16 vCPUs, summing to 2.4 min.", "r²SCAN relaxation, 6 runs (spin-polarised): from 12 s (18 atoms, 225 k-points, 4 steps) to 49 s (36 atoms, 5×5×5 k-mesh, 6 steps) on 16 vCPUs, summing to 2.4 min.", "r²SCAN single point with band energies (9 atoms, 1,029 k-points, bands at 229 k-points, spin-polarised): 24 s on 16 vCPUs (Intel Xeon).", "Together these used 93 vCPU-minutes."]}}